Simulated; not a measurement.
{"material": "amorphous B₄₉Ge₃₉Si₁₂ oxide", "family": "silicate glasses and oxynitrides", "design": {"base": "B", "second": "Ge", "second_percent": 39, "third": "Si", "third_percent": 12, "fourth": null, "fourth_percent": 0, "nitrogen": 0}, "nominal_atomic_percent": {"B": 17.79, "Ge": 14.16, "O": 63.7, "Si": 4.36}, "method": "One cell of this glass, which learned potentials quenched from the melt and DFT then relaxed. One cell's values scatter about the glass's. Springs kept the hot anions from pairing. So fast a quench leaves more disorder than a real glass has, and the composition may really crystallise or unmix. VASP then calculated the cells in r²SCAN+rVV10 at one k-point, without spin. A cell counts as relaxed if no force is over 0.15 eV/Å. A learned potential proposes how the ions follow a strain or a field, and directions in which it slides are pinned. That can leave one cell's modulus a fifth too high. The moduli are Voigt's averages, an upper bound. Neighbours are counted within 1.32 times the cation's usual distance to its three nearest anions, and their means are over the cations. The mean bond length averages each kind of bond's median. The formation energy is from the elements' crystals and molecules, whose runs had their own cutoff and k-meshes, with no correction. The electrons' responses are plain r²SCAN's. The spectrum is of independent electrons on a finer mesh, with the empty bands raised by HSE06's shift. Tauc's line is fitted where α is 30,000 to 200,000 per cm, and no gap is given where it ends well below the cells' lowest transitions. The index is at 633 nm, from ε∞ in a finite field, with that spectrum's dispersion.", "check_against_measurements": {"summary": "Against measurements on dense films and bulk glasses of oxides and oxynitrides, this method's mean error, and its root-mean-square error in a change, were: density 1% low and 5% (45 cases); Young's modulus 18% low and 21% (29 cases); index 1% high and 3% (34 cases); dielectric constant κ 3% low and 37% (76 cases); Tauc gap 13% low and 23% (31 cases, and 1 with no value). Over amorphous materials of all sorts, they were 1% high and 2% for 50 bond lengths, and 1% high and 13% for 53 coordination numbers. No formation energy or thermal conductivity was compared.", "properties": {"density": {"bar": "met", "least_change_taken_as_resolved": "12%"}, "Young's modulus": {"bar": "missed, with an error in a change of 21% (23% among films), against a bar of 11% and 64% for predicting no change", "least_change_taken_as_resolved": "26%"}, "refractive index": {"bar": "missed, with an error in a change of 4.1% among films, against a bar of 3.5% and 19% for predicting no change", "least_change_taken_as_resolved": "7%"}, "dielectric constant κ": {"bar": "missed, with an error in a change of 37% (45% among films), against a bar of 15% and 90% for predicting no change", "least_change_taken_as_resolved": "57%"}, "Tauc gap": {"bar": "missed, with an error in a change of 23%, against a bar of 9% and 39% for predicting no change", "least_change_taken_as_resolved": "26%"}, "mean bond length": {"bar": "missed, with an error in a change of 2.7% among films, against a bar of 2% and 22% for predicting no change", "least_change_taken_as_resolved": "4%"}, "mean coordination number": {"bar": "missed, with an error in a change of 13% (15% among films), against a bar of 10% and 69% for predicting no change", "least_change_taken_as_resolved": "17%"}}}, "atoms_in_the_cell": {"B": 18, "Ge": 14, "O": 63, "Si": 4}, "density_g_per_cm3": 2.603, "youngs_modulus_gpa": 33.503, "mean_coordination": 3.5, "mean_bond_length_angstrom": 1.572, "formation_energy_ev_per_atom": -2.235, "bulk_modulus_gpa": 24.284, "shear_modulus_gpa": 13.19, "failures": [], "structure_from_the_learned_potential": {"cubic_cell_side_angstrom": 11.441, "positions_angstrom": {"B": [[3.881, 8.356, 9.115], [11.431, 7.541, 6.428], [7.617, 11.315, 11.419], [2.201, 3.476, 5.952], [5.937, 2.565, 5.927], [9.027, 8.041, 8.812], [5.224, 4.032, 11.101], [8.6, 7.729, 2.507], [9.455, 0.28, 9.819], [9.047, 3.964, 11.362], [5.406, 5.034, 5.334], [7.242, 3.098, 9.998], [9.39, 3.789, 6.401], [4.218, 7.226, 5.43], [9.675, 5.997, 7.523], [10.375, 0.028, 3.802], [10.649, 5.684, 10.992], [0.854, 4.174, 9.534]], "Ge": [[11.394, 4.493, 4.589], [9.197, 10.448, 7.364], [0.078, 9.849, 1.879], [3.734, 5.418, 1.455], [2.232, 8.888, 6.98], [5.225, 10.42, 10.269], [2.221, 3.274, 3.276], [1.284, 1.95, 7.936], [5.874, 6.834, 3.358], [5.479, 1.493, 8.496], [1.438, 1.039, 1.338], [9.693, 1.476, 0.763], [8.348, 1.335, 5.556], [3.291, 5.663, 9.978]], "O": [[8.192, 11.307, 10.17], [7.966, 11.358, 6.53], [6.135, 5.302, 4.198], [8.52, 3.513, 10.176], [9.236, 3.142, 0.989], [9.108, 8.557, 10.069], [7.272, 7.62, 2.764], [2.54, 2.827, 7.097], [0.478, 8.314, 2.597], [1.781, 10.397, 6.23], [1.542, 10.756, 1.612], [5.369, 1.65, 6.78], [0.344, 3.074, 8.891], [2.022, 1.626, 11.242], [10.839, 9.558, 0.288], [9.259, 4.708, 7.409], [4.147, 1.964, 9.564], [9.443, 5.268, 0.04], [9.319, 0.813, 4.198], [2.956, 3.174, 4.852], [0.484, 3.288, 3.453], [0.04, 5.933, 3.632], [4.842, 4.831, 10.049], [2.801, 6.122, 0.157], [3.455, 7.065, 8.97], [0.062, 4.771, 10.461], [4.488, 5.935, 5.846], [10.226, 1.089, 10.585], [2.004, 0.652, 8.853], [10.552, 10.258, 6.29], [6.909, 2.433, 8.864], [3.271, 9.305, 8.33], [6.382, 10.729, 0.12], [6.358, 3.295, 11.027], [4.865, 6.635, 1.95], [5.006, 7.849, 4.493], [5.544, 3.867, 6.011], [1.105, 4.336, 5.932], [0.333, 1.171, 6.707], [9.794, 4.145, 5.134], [10.515, 6.534, 6.586], [9.497, 7.653, 3.537], [3.138, 7.876, 5.911], [9.984, 11.319, 8.647], [2.724, 4.861, 2.737], [2.122, 4.601, 9.251], [0.198, 0.074, 4.363], [8.981, 7.957, 1.217], [8.676, 8.828, 7.743], [10.18, 10.581, 2.774], [2.571, 1.824, 2.41], [5.706, 11.223, 8.788], [0.783, 7.981, 7.45], [4.896, 8.717, 9.971], [8.26, 0.465, 1.044], [9.052, 2.499, 6.671], [11.188, 1.388, 1.659], [4.561, 3.995, 0.855], [3.673, 11.078, 10.762], [10.976, 6.999, 11.1], [9.246, 6.703, 8.613], [0.174, 8.035, 5.171], [6.889, 2.138, 5.021]], "Si": [[0.4, 11.183, 5.945], [2.977, 0.949, 10.12], [11.101, 7.49, 3.729], [9.962, 8.228, 11.41]]}}, "structure_relaxed_by_dft": {"cubic_cell_side_angstrom": 11.415, "positions_angstrom": {"B": [[3.918, 8.349, 9.116], [11.396, 7.581, 6.465], [7.578, 11.356, 0.057], [2.216, 3.413, 5.96], [5.857, 2.582, 5.974], [8.826, 8.06, 8.853], [5.334, 3.921, 10.98], [8.552, 7.566, 2.581], [9.45, 0.263, 9.876], [9.284, 3.877, 11.103], [5.279, 5.012, 5.393], [7.334, 3.027, 9.875], [9.356, 3.825, 6.423], [4.107, 7.219, 5.371], [9.604, 6.044, 7.548], [10.317, 0.069, 3.873], [10.856, 5.87, 10.54], [1.043, 4.369, 9.187]], "Ge": [[11.398, 4.471, 4.645], [9.107, 10.451, 7.401], [11.383, 9.817, 1.916], [3.776, 5.253, 1.298], [2.226, 8.922, 7.024], [5.187, 10.421, 10.331], [2.239, 3.242, 3.28], [1.238, 1.934, 7.976], [5.783, 6.691, 3.302], [5.442, 1.465, 8.482], [1.417, 1.002, 1.403], [9.687, 1.466, 0.828], [8.29, 1.388, 5.589], [3.481, 5.6, 9.805]], "O": [[8.144, 11.391, 10.213], [7.897, 11.404, 6.587], [5.982, 5.196, 4.221], [8.624, 3.44, 9.981], [9.296, 3.157, 0.858], [8.816, 8.53, 10.136], [7.247, 7.504, 2.952], [2.531, 2.623, 7.017], [0.444, 8.281, 2.591], [1.736, 10.441, 6.321], [1.447, 10.675, 1.548], [5.291, 1.606, 6.766], [0.389, 3.211, 8.843], [2.02, 1.694, 11.325], [10.51, 9.586, 0.411], [9.2, 4.753, 7.415], [4.148, 1.976, 9.593], [9.952, 5.049, 11.116], [9.261, 0.88, 4.227], [3.008, 3.287, 4.844], [0.5, 3.269, 3.493], [0.168, 5.926, 3.728], [5.046, 4.807, 9.955], [2.881, 6.007, 11.41], [3.607, 7.04, 8.849], [0.375, 5.469, 9.633], [4.405, 5.967, 5.888], [10.283, 1.003, 10.657], [1.948, 0.68, 8.955], [10.455, 10.229, 6.316], [6.912, 2.384, 8.753], [3.259, 9.314, 8.386], [6.351, 10.753, 0.198], [6.492, 3.215, 10.946], [5.005, 6.391, 1.774], [4.772, 7.728, 4.281], [5.426, 3.873, 6.125], [1.099, 4.252, 6.011], [0.194, 1.16, 6.83], [9.775, 4.174, 5.15], [10.471, 6.587, 6.642], [9.497, 7.543, 3.57], [3.116, 7.974, 5.894], [9.956, 11.215, 8.714], [2.722, 4.763, 2.571], [2.409, 4.437, 9.066], [0.164, 0.137, 4.441], [8.873, 7.685, 1.253], [8.506, 8.862, 7.784], [10.109, 10.53, 2.908], [2.548, 1.707, 2.538], [5.662, 11.174, 8.818], [0.782, 8.01, 7.487], [4.879, 8.713, 10.034], [8.229, 0.505, 1.136], [9.024, 2.536, 6.696], [11.142, 1.353, 1.788], [4.555, 3.804, 0.689], [3.648, 11.103, 10.837], [10.9, 7.17, 10.942], [9.112, 6.74, 8.623], [0.161, 8.067, 5.197], [6.844, 2.225, 5.071]], "Si": [[0.332, 11.178, 6.015], [2.959, 1.003, 10.188], [11.102, 7.459, 3.765], [9.759, 8.204, 0.009]]}}, "run_times": ["melt and quench on the learned potential PET-MAD-S 1.6 (with VASP's single points, to correct its pressure), 6 runs (99 to 102 atoms): 7,743 to 10,690 s each on 4 vCPUs (AMD EPYC).", "r²SCAN+rVV10 relaxation in VASP, 6 runs (99 to 102 atoms): 520 to 2,666 s each on 16 vCPUs (AMD EPYC, Intel Xeon).", "r²SCAN response to a field in VASP, 4 runs (99 to 102 atoms): 1,178 to 3,291 s each on 16 vCPUs (AMD EPYC, Intel Xeon).", "r²SCAN response to a field in VASP (again, by damped steps, as the Born charges had missed their sum rule) (99 atoms): 3,866 s on 16 vCPUs (AMD EPYC).", "r²SCAN+rVV10 force constants in VASP, 4 runs (99 to 102 atoms): 1,323 to 1,809 s each on 16 vCPUs (AMD EPYC).", "r²SCAN+rVV10 elastic constants in VASP, 6 runs (99 to 102 atoms): 1,653 to 2,664 s each on 16 vCPUs (AMD EPYC, Intel Xeon).", "HSE06 levels in VASP, 4 runs (99 to 102 atoms): 159 to 338 s each on 16 vCPUs (AMD EPYC, Intel Xeon).", "r²SCAN optical spectrum in VASP, 4 runs (99 to 102 atoms): 500 to 818 s each on 16 vCPUs (AMD EPYC, Intel Xeon)."]}